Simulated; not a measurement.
{"formula": "Ag2Al2SeS3", "space_group": "C2", "property": "dielectric response", "method": {"name": "r²SCAN perturbation theory, at 0 K", "program": "dft"}, "notes": ["The indices and the reflectance, at normal incidence, hold well below the gap and above the vibrations, and the polarisability is by Clausius and Mossotti's relation. A single permittivity is a mean over directions, and the single index and the reflectance follow from the mean electronic permittivity. The principal indices are listed lowest first, and the birefringence is their spread.", "Tensors have x along a and y in the plane of a and b, and a Born tensor is that of the atom at its site's listed position, with a row for each direction of the field. An element's sites are numbered in the structure's order.", "The listed frequencies are harmonic, at Γ and transverse, with each degenerate set given once. Stability away from Γ wasn't calculated.", "The static permittivity is for a cell that keeps its shape, so it leaves out any part from a piezoelectric strain.", "The remaining notes are on the crystal's structure and ground state.", "r²SCAN puts Cu's and Ag's filled d levels too high, so such a compound's gap is typically 0.6 to 1.1 eV too narrow, and can close."], "caution": "Some of these results are doubtful; see the notes after them.", "values": {"static_permittivity": 7.88, "electronic_permittivity": 5.47, "ionic_permittivity": 2.41, "refractive_index": 2.34, "principal_refractive_indices": [2.289, 2.354, 2.374], "birefringence": 0.085, "reflectance_below_the_gap": 0.161, "electronic_polarisability_Å3_per_formula_unit": 25.2, "static_permittivity_tensor": [[7.68, 0, -0.05], [0, 7.98, 0], [-0.05, 0, 7.97]], "electronic_permittivity_tensor": [[5.28, 0, -0.12], [0, 5.54, 0], [-0.12, 0, 5.59]], "born_charges_e": [{"site": "Ag", "mean": 1.05, "tensor": [[0.96, -0.06, -0.1], [-0.01, 1.13, -0.07], [-0.1, 0.05, 1.06]]}, {"site": "Al", "mean": 2.65, "tensor": [[2.65, 0, 0.02], [0.02, 2.62, -0.03], [0.03, 0.07, 2.67]]}, {"site": "Se", "mean": -1.68, "tensor": [[-1.2, 0, -0.16], [0, -1.55, 0], [-0.24, 0, -2.3]]}, {"site": "S1", "mean": -1.9, "tensor": [[-2.46, 0, 0.41], [0, -1.74, 0], [0.47, 0, -1.51]]}, {"site": "S2", "mean": -1.91, "tensor": [[-1.78, 0.54, -0.05], [0.65, -2.11, 0.33], [-0.04, 0.34, -1.83]]}], "infrared_active_frequencies_cm-1": [30, 39, 55, 71, 107, 107, 156, 175, 202, 212, 222, 232, 232, 272, 309, 382, 401, 417, 422, 435, 438], "permittivity_that_each_adds": [0.03, 0.01, 0.01, 0.05, 0.13, 0.21, 0.11, 0.01, 0.07, 0.1, 0.25, 0.03, 0.01, 0.0, 0.15, 0.07, 0.23, 0.08, 0.18, 0.3, 0.37], "other_optical_frequencies_cm-1": [], "highest_polar_longitudinal_frequency_cm-1": 486}, "structure": {"cell": {"a": 11.923, "b": 5.751, "c": 5.847, "beta": 118.53}, "sites": [["Ag", "4c", 0.1339, 0, 0.871], ["Al", "4c", 0.127, 0.5177, 0.3822], ["Se", "2a", 0, 0.2957, 0], ["S", "2b", 0, 0.7198, 0.5], ["S", "4c", 0.2508, 0.267, 0.7026]], "relaxed_in": "r²SCAN", "starting_structure": "a calculated one from the Open Quantum Materials Database"}, "ground_state": {"method": "r²SCAN", "program": "dft", "energy_above_hull_meV_per_atom": 3, "magnetic_order": "none"}, "notes_on_the_results": {"notes": ["The k-mesh may be coarse for the vibrations. It wasn't refined further, since a small error in their forces would change the static permittivity by under 4%.", "Of the 2.41 that the ions add to the mean permittivity, 0.37 comes from the vibration at 438 cm⁻¹ (kinetic energy 53% S and 47% Al), 0.30 from that at 435 cm⁻¹ (51% S and 49% Al) and 0.25 from that at 222 cm⁻¹ (83% S). The lowest vibration that adds 0.1 or more is at 107 cm⁻¹ (44% Ag, 20% Al, 20% Se and 17% S), and adds 0.13. The polar vibrations' mean frequency, weighted by what each adds and taken over inverse squares, is 208 cm⁻¹. That leaves out those under 107 cm⁻¹, which together add only 0.09.", "The lowest optical vibration's kinetic energy is 79% Ag and 10% S, and the highest one's 53% S and 47% Al."], "on_the_method": {"known_error": "In our tests against measurements, in r²SCAN, electronic permittivities over 5, in transition metals' compounds, were typically 16% too high (12 crystals), and static ones under 20 in those compounds were 13% off (10, mostly measured at room temperature)."}}, "run_times": {"this_property": ["r²SCAN DFPT Γ-point phonons, permittivity and Born charges with their ground state (8 atoms, 96 k-points, further k-points of its own for the field's response): 37 s on 16 vCPUs (AMD EPYC)."]}}